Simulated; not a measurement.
{"formula": "Cs2CrO4", "space_group": "Pnma", "property": "relaxed structure and ground state", "method": {"name": "r²SCAN+rVV10", "program": "dft", "in_general": "The crystal is relaxed with density functional theory in a plane-wave PAW code, using r²SCAN+rVV10, with spin. That is r²SCAN, a meta-GGA functional, with the nonlocal rVV10 term for dispersion forces. DFT starts from a learned potential's guess (PET-MAD or PET-OMat) where that lies near the starting structure, and from the starting structure too where the guess goes far. A few collinear magnetic orders are tried wherever a moment survives, and the relaxation keeps the starting symmetry unless such an order lowers it. All this is at 0 K, for perfectly ordered crystals, without zero-point energy, spin–orbit coupling or a Hubbard U."}, "structure": {"cell": {"a": 8.364, "b": 6.218, "c": 11.065}, "sites": [["Cs", "4c", 0.0179, 0.25, 0.1943], ["Cs", "4c", 0.3318, 0.25, 0.9081], ["Cr", "4c", 0.2625, 0.25, 0.5799], ["O", "4c", 0.2075, 0.25, 0.4371], ["O", "4c", 0.4581, 0.25, 0.5898], ["O", "8d", 0.1907, 0.0337, 0.6457]], "relaxed_in": "r²SCAN+rVV10", "starting_structure": "a measured one from the Crystallography Open Database", "before_relaxation": {"space_group": "Pnma", "cell": {"a": 8.363, "b": 6.226, "c": 11.135}, "sites": [["Cs", "4c", 0.019, 0.25, 0.2], ["Cs", "4c", 0.322, 0.25, 0.917], ["Cr", "4c", 0.242, 0.25, 0.583], ["O", "4c", 0.178, 0.25, 0.447], ["O", "4c", 0.433, 0.25, 0.583], ["O", "8d", 0.178, 0.039, 0.65]]}}, "values": {"volume_Å3_per_atom": 20.55, "density_g_per_cm3": 4.41, "formation_energy_eV_per_atom": -2.215, "cohesive_energy_eV_per_atom": 4.6, "band_gap_eV": 3.48, "least_direct_gap_eV": 3.5, "magnetic_order": "none"}, "measured": ["Measured at an unlisted temperature: a = 8.363 Å, b = 6.226 Å and c = 11.135 Å (Miller, Zeitschrift für Kristallographie, 1938; COD 1010443). Cells that old were often given in kX units, and so may be 0.2% too short. The relaxed volume is 0.7% smaller. In the measured cell, the relaxed fractional coordinates put every atom within 0.27 Å of its measured place."], "notes_on_the_results": {"notes": ["Relaxed Cs₂CrO₄: space group Pnma, 28 atoms in the primitive cell, 20.55 Å³ per atom, 4.41 g/cm³", "Neighbours: Cs1 has 9 O at 2.98 to 3.32 Å. Cs2 has 11 O at 3.13 to 3.68 Å and 4 Cr (1 at 3.61, 1 at 3.68 and 2 at 3.73 Å). Cr has 4 O (3 at 1.64 and 1 at 1.65 Å) [CrO₄ tetrahedron]. O1 has 1 Cr at 1.65 Å and 5 Cs (4 at 2.98 to 3.14 and 1 at 3.58 Å). O2 has 1 Cr at 1.64 Å and 5 Cs at 3.13 to 3.68 Å. O3 has 1 Cr at 1.64 Å and 5 Cs at 3.05 to 3.41 Å.", "DFT ends in this structure both from the starting structure and from a learned potential's guess.", "Formation energy: −2.215 eV per atom, from bcc Cs (space group Im-3m), antiferromagnetic bcc Cr (space group Im-3m) and O₂ molecules.", "Magnetism: no moments survive from a start with parallel spins.", "Band gap (r²SCAN+rVV10): 3.48 eV, indirect, from a point near k = (0, 0.29, 0) to Γ. At their nearest, the two edges' k-points lie 0.29 Å⁻¹ apart. The least direct gap is 3.50 eV, at a point near k = (0, 0.42, 0.5). Here k is in the reciprocal axes of the conventional cell."]}, "run_times": {"this_calculation": ["The learned potential PET-OMat, first guess at the structure, which DFT may not use (28 atoms): 9 s on 4 vCPUs (AMD EPYC).", "r²SCAN+rVV10 single point, 3 runs (28 atoms): from 7 s (72 k-points) to 9 s (16 k-points, spin-polarised) on 16 vCPUs (AMD EPYC), summing to 24 s.", "r²SCAN+rVV10 relaxation, 2 runs (28 atoms): 7 s (12 k-points, 5 steps) and 8 s (18 k-points, 6 steps) on 16 vCPUs (AMD EPYC).", "r²SCAN+rVV10 single point with band energies, 3 runs (28 atoms, 16 k-points): from 5 s (bands at 7 k-points) to 10 s (bands at 43 k-points) on 16 vCPUs (AMD EPYC), summing to 21 s.", "Together these used 17 vCPU-minutes."]}}